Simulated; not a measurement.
{"formula": "MnZr6I12", "space_group": "R-3", "property": "electric field gradients and quadrupole couplings", "method": {"name": "r²SCAN+rVV10", "program": "dft", "known_error": "In our tests on 74 crystals, none a known magnet or with a U, 83 quadrupole couplings lay typically 10% from the measured ones, but small ones can be far off, and in four salts with nearly degenerate d orbitals Fe's Mössbauer splittings were mostly 1.6 to 3 times too large."}, "notes": ["The gradients are for atoms at rest. Vzz is the tensor's principal value of largest size. A coupling is the size of eQVzz/h, for the isotope's tabulated quadrupole moment Q (Stone, IAEA, INDC(NDS)-0833, 2021). A site's number counts its element's sites in the structure's order.", "Spin–orbit coupling is left out, which can move the gradients at and beside I. In our tests it moved some heavy elements' by next to nothing, and Bi's in Bi₂Se₃ by over half.", "The gradients are those of the magnetic state, whose order, uneven filling of the orbitals or slight distortion can give a site a gradient or an asymmetry that the structure's symmetry forbids. Where it makes a site's atoms differ, the largest is given. An NQR line leaves out the hyperfine field of that order, which would split it.", "The remaining notes are on the crystal's structure and ground state.", "Without a U, r²SCAN+rVV10 can turn an insulating oxide or halide with moments into a metal.", "r²SCAN+rVV10 can give a metal moments that are too large, or that the real one lacks, and can choose the wrong order."], "caution": "Some of these results are doubtful; see the notes after them.", "structure": {"cell": {"a": 14.802, "c": 10.121}, "sites": [["Mn", "3a", 0, 0, 0], ["Zr", "18f", 0.0428, 0.1495, 0.8596], ["I", "18f", 0.0223, 0.5863, 0.6646], ["I", "18f", 0.0517, 0.1789, 0.3292]], "relaxed_in": "r²SCAN+rVV10", "starting_structure": "a calculated one from the Materials Cloud three-dimensional crystals database, as copied in the data set Massive Atomic Diversity"}, "values": {"sites": {"Mn": {"Vzz_1e21_V_per_m2": 0.11, "asymmetry": 0.0, "isotope": "55Mn", "quadrupole_coupling_size_MHz": 0.911, "highest_NQR_line_MHz": 0.273}, "Zr": {"Vzz_1e21_V_per_m2": 2.69, "asymmetry": 0.45, "isotope": "91Zr", "quadrupole_coupling_size_MHz": 11.4, "highest_NQR_line_MHz": 3.31}, "I1": {"Vzz_1e21_V_per_m2": -28.2, "asymmetry": 0.69, "Vzz_axis": "at 89° to its shortest bond (to Zr)", "isotope": "127I", "quadrupole_coupling_size_MHz": 469, "highest_NQR_line_MHz": 131}, "I2": {"Vzz_1e21_V_per_m2": -22.3, "asymmetry": 0.37, "Vzz_axis": "at 89° to its shortest bond (to Zr)", "isotope": "127I", "quadrupole_coupling_size_MHz": 372, "highest_NQR_line_MHz": 109}}}, "ground_state": {"method": "r²SCAN+rVV10", "program": "dft", "energy_above_hull_meV_per_atom": 0, "magnetic_order": "ferromagnetic", "kind_of_order_is_decided_in_this_method": false}, "notes_on_the_results": {"notes": ["By Löwdin's projections, I1's p orbital along the axis of Vzz holds 1.89 electrons, and the two across it 1.71 each on average; I2's p orbital along the axis of Vzz holds 1.86 electrons, and the two across it 1.70 each on average. These counts move charge from anions to cations, so they compare only between sites with like neighbours, and to about 0.03 electron. In our tests an imbalance of under 0.2 electron followed the gradient poorly.", "At Mn and Zr, a coarser mesh of k-points may change the gradient by up to a quarter, or by 0.04 × 10²¹ V/m² where it is small.", "The remaining notes are on the crystal's structure and ground state.", "The magnetic order is undecided, since the lowest states are too close to rank with confidence.", "The ground state's Fermi level lies about 0.3 eV above a gap of about 1.0 eV, with 1 electron between them for every 19 atoms."]}, "run_times": {"this_property": ["r²SCAN+rVV10 single point with electric field gradients, 2 runs (19 atoms, spin-polarised): 2.1 min (162 k-points) and 3.8 min (7×7×7 k-mesh) on 16 vCPUs (AMD EPYC).", "r²SCAN+rVV10 single point (19 atoms, 162 k-points, spin-polarised): 2.5 min on 16 vCPUs (AMD EPYC).", "Together these used 2.3 vCPU-hours."]}}